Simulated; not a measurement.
{"series": "Core levels of the products of the adsorption of GaMe3 on the bare (100) faces of group IV", "what_changes": "the crystal", "about": "These values are gathered from the members' own records, and the series may have further members that aren't given here. A pair of members is compared in the methods that have both. The methods disagree on it if two put it in opposite orders, each by more than any stated margin, and it's otherwise too close to tell if one is within that margin. Signs are counted likewise. A percentage is null where the mean size is within the margin. Agreement between methods doesn't show that they're right.", "quantities": [{"quantity": "Ga 2p3/2 binding energy from the clean face's vacuum level, in eV", "methods_and_checks": ["Plane-wave PAW DFT in VASP 6.6.1, as the difference of total energies with and without a core hole, corrected on a surface for the hole's periodic images. Each functional takes the same structure, which r²SCAN+rVV10 in our DFT code relaxed, mostly from a learned potential's proposal. Each element's binding energies are tied to one measured line, so the functionals' agreement on their size shows little, and it's their changes between members that test them. The runs have a frozen core, and on our test molecules r²SCAN's 2p shifts of Al, Si, P and S were on average 6 to 7% larger than all-electron PySCF's, by up to 0.6 eV, and some metals' were off by as large a share or more. A small shift whose initial- and final-state parts nearly cancel can be off by a larger one. A member with unlike atoms of an element gives the sort that its note names. Unless the quantity names an element, that atom can be of another element from one member to the next, as the one that binds comes first. Outside metals each face has its own zero, its vacuum level, so a change of binding energy between faces includes that of their potentials, and spectra wouldn't show it as it stands. Members can differ in their site and coverage, and their own records have the known errors."], "members": [{"member": "bare Si(100), with buckled dimers (p(2×2))", "note": "2p3/2 of Ga in C2H6Ga, bonded to 2 C, and to Si of the surface; its sort is unchecked against measurements", "r²SCAN": 1122.12, "HSE06": 1122.14, "PBEsol": 1121.94}, {"member": "bare Si₀.₅Ge₀.₅(100), with buckled dimers (p(2×2))", "note": "2p3/2 of Ga in C2H6Ga, bonded to 2 C, and to Ge of the surface; its sort is unchecked against measurements", "r²SCAN": 1122.05, "HSE06": 1122.06, "PBEsol": 1121.86}, {"member": "bare Ge(100), with buckled dimers (p(2×2))", "note": "2p3/2 of Ga in C2H6Ga, bonded to 2 C, and to Ge of the surface; its sort is unchecked against measurements", "r²SCAN": 1121.8, "HSE06": 1121.8, "PBEsol": 1121.61}], "agreement": {"margin": 0.1, "all methods": {"on_each_member's_sign": {"agree": 3, "disagree": 0}, "on_each_pair's_order": {"agree": 2, "disagree": 0, "too_close_to_tell": 1}}, "HSE06 against r²SCAN": {"on_each_member's_sign": {"agree": 3, "disagree": 0}, "on_each_pair's_order": {"agree": 2, "disagree": 0, "too_close_to_tell": 1}, "mean_difference": 0.01, "mean_absolute_difference_as_percent_of_the_mean_size": 0.0, "mean_absolute_difference_in_changes_between_members_as_percent_of_their_mean_size": 6.3}, "PBEsol against r²SCAN": {"on_each_member's_sign": {"agree": 3, "disagree": 0}, "on_each_pair's_order": {"agree": 2, "disagree": 0, "too_close_to_tell": 1}, "mean_difference": -0.187, "mean_absolute_difference_as_percent_of_the_mean_size": 0.0, "mean_absolute_difference_in_changes_between_members_as_percent_of_their_mean_size": 3.1}}}, {"quantity": "shift from free GaMe3's Ga bonded to 3 C, in eV", "methods_and_checks": ["Plane-wave PAW DFT in VASP 6.6.1, as the difference of total energies with and without a core hole, corrected on a surface for the hole's periodic images. Each functional takes the same structure, which r²SCAN+rVV10 in our DFT code relaxed, mostly from a learned potential's proposal. Each element's binding energies are tied to one measured line, so the functionals' agreement on their size shows little, and it's their changes between members that test them. The runs have a frozen core, and on our test molecules r²SCAN's 2p shifts of Al, Si, P and S were on average 6 to 7% larger than all-electron PySCF's, by up to 0.6 eV, and some metals' were off by as large a share or more. A small shift whose initial- and final-state parts nearly cancel can be off by a larger one. A member with unlike atoms of an element gives the sort that its note names. Unless the quantity names an element, that atom can be of another element from one member to the next, as the one that binds comes first. Outside metals each face has its own zero, its vacuum level, so a change of binding energy between faces includes that of their potentials, and spectra wouldn't show it as it stands. Members can differ in their site and coverage, and their own records have the known errors."], "members": [{"member": "bare Si(100), with buckled dimers (p(2×2))", "note": "2p3/2 of Ga in C2H6Ga, bonded to 2 C, and to Si of the surface; counted from free GaMe3's Ga bonded to 3 C; its sort is unchecked against measurements", "r²SCAN": -1.04, "HSE06": -1.02, "PBEsol": -1.14}, {"member": "bare Si₀.₅Ge₀.₅(100), with buckled dimers (p(2×2))", "note": "2p3/2 of Ga in C2H6Ga, bonded to 2 C, and to Ge of the surface; counted from free GaMe3's Ga bonded to 3 C; its sort is unchecked against measurements", "r²SCAN": -1.11, "HSE06": -1.1, "PBEsol": -1.22}, {"member": "bare Ge(100), with buckled dimers (p(2×2))", "note": "2p3/2 of Ga in C2H6Ga, bonded to 2 C, and to Ge of the surface; counted from free GaMe3's Ga bonded to 3 C; its sort is unchecked against measurements", "r²SCAN": -1.36, "HSE06": -1.36, "PBEsol": -1.46}], "agreement": {"margin": 0.1, "all methods": {"on_each_member's_sign": {"agree": 3, "disagree": 0}, "on_each_pair's_order": {"agree": 2, "disagree": 0, "too_close_to_tell": 1}}, "HSE06 against r²SCAN": {"on_each_member's_sign": {"agree": 3, "disagree": 0}, "on_each_pair's_order": {"agree": 2, "disagree": 0, "too_close_to_tell": 1}, "mean_difference": 0.01, "mean_absolute_difference_as_percent_of_the_mean_size": 0.9, "mean_absolute_difference_in_changes_between_members_as_percent_of_their_mean_size": 6.3}, "PBEsol against r²SCAN": {"on_each_member's_sign": {"agree": 3, "disagree": 0}, "on_each_pair's_order": {"agree": 2, "disagree": 0, "too_close_to_tell": 1}, "mean_difference": -0.103, "mean_absolute_difference_as_percent_of_the_mean_size": 8.8, "mean_absolute_difference_in_changes_between_members_as_percent_of_their_mean_size": 3.1}}}, {"quantity": "C 1s binding energy from the clean face's vacuum level, in eV", "methods_and_checks": ["Plane-wave PAW DFT in VASP 6.6.1, as the difference of total energies with and without a core hole, corrected on a surface for the hole's periodic images. Each functional takes the same structure, which r²SCAN+rVV10 in our DFT code relaxed, mostly from a learned potential's proposal. Each element's binding energies are tied to one measured line, so the functionals' agreement on their size shows little, and it's their changes between members that test them. The runs have a frozen core, and on our test molecules r²SCAN's 2p shifts of Al, Si, P and S were on average 6 to 7% larger than all-electron PySCF's, by up to 0.6 eV, and some metals' were off by as large a share or more. A small shift whose initial- and final-state parts nearly cancel can be off by a larger one. A member with unlike atoms of an element gives the sort that its note names. Unless the quantity names an element, that atom can be of another element from one member to the next, as the one that binds comes first. Outside metals each face has its own zero, its vacuum level, so a change of binding energy between faces includes that of their potentials, and spectra wouldn't show it as it stands. Members can differ in their site and coverage, and their own records have the known errors."], "members": [{"member": "bare Si(100), with buckled dimers (p(2×2))", "note": "1s of C in CH3, bonded to 3 H, and to Si of the surface; its sort is unchecked against measurements", "r²SCAN": 288.87, "HSE06": 288.85, "PBEsol": 288.87}, {"member": "bare Si₀.₅Ge₀.₅(100), with buckled dimers (p(2×2))", "note": "1s of C in CH3, bonded to 3 H, and to Si of the surface; its sort is unchecked against measurements", "r²SCAN": 288.81, "HSE06": 288.78, "PBEsol": 288.8}, {"member": "bare Ge(100), with buckled dimers (p(2×2))", "note": "1s of C in CH3, bonded to 3 H, and to Ge of the surface; its sort is unchecked against measurements", "r²SCAN": 288.58, "HSE06": 288.57, "PBEsol": 288.6}], "agreement": {"margin": 0.1, "all methods": {"on_each_member's_sign": {"agree": 3, "disagree": 0}, "on_each_pair's_order": {"agree": 2, "disagree": 0, "too_close_to_tell": 1}}, "HSE06 against r²SCAN": {"on_each_member's_sign": {"agree": 3, "disagree": 0}, "on_each_pair's_order": {"agree": 2, "disagree": 0, "too_close_to_tell": 1}, "mean_difference": -0.02, "mean_absolute_difference_as_percent_of_the_mean_size": 0.0, "mean_absolute_difference_in_changes_between_members_as_percent_of_their_mean_size": 6.9}, "PBEsol against r²SCAN": {"on_each_member's_sign": {"agree": 3, "disagree": 0}, "on_each_pair's_order": {"agree": 2, "disagree": 0, "too_close_to_tell": 1}, "mean_difference": 0.00333, "mean_absolute_difference_as_percent_of_the_mean_size": 0.0, "mean_absolute_difference_in_changes_between_members_as_percent_of_their_mean_size": 10.3}}}, {"quantity": "shift from free GaMe3's C bonded to 3 H and Ga, in eV", "methods_and_checks": ["Plane-wave PAW DFT in VASP 6.6.1, as the difference of total energies with and without a core hole, corrected on a surface for the hole's periodic images. Each functional takes the same structure, which r²SCAN+rVV10 in our DFT code relaxed, mostly from a learned potential's proposal. Each element's binding energies are tied to one measured line, so the functionals' agreement on their size shows little, and it's their changes between members that test them. The runs have a frozen core, and on our test molecules r²SCAN's 2p shifts of Al, Si, P and S were on average 6 to 7% larger than all-electron PySCF's, by up to 0.6 eV, and some metals' were off by as large a share or more. A small shift whose initial- and final-state parts nearly cancel can be off by a larger one. A member with unlike atoms of an element gives the sort that its note names. Unless the quantity names an element, that atom can be of another element from one member to the next, as the one that binds comes first. Outside metals each face has its own zero, its vacuum level, so a change of binding energy between faces includes that of their potentials, and spectra wouldn't show it as it stands. Members can differ in their site and coverage, and their own records have the known errors."], "members": [{"member": "bare Si(100), with buckled dimers (p(2×2))", "note": "1s of C in CH3, bonded to 3 H, and to Si of the surface; counted from free GaMe3's C bonded to 3 H and Ga; its sort is unchecked against measurements", "r²SCAN": -0.71, "HSE06": -0.74, "PBEsol": -0.81}, {"member": "bare Si₀.₅Ge₀.₅(100), with buckled dimers (p(2×2))", "note": "1s of C in CH3, bonded to 3 H, and to Si of the surface; counted from free GaMe3's C bonded to 3 H and Ga; its sort is unchecked against measurements", "r²SCAN": -0.77, "HSE06": -0.81, "PBEsol": -0.87}, {"member": "bare Ge(100), with buckled dimers (p(2×2))", "note": "1s of C in CH3, bonded to 3 H, and to Ge of the surface; counted from free GaMe3's C bonded to 3 H and Ga; its sort is unchecked against measurements", "r²SCAN": -0.99, "HSE06": -1.03, "PBEsol": -1.08}], "agreement": {"margin": 0.1, "all methods": {"on_each_member's_sign": {"agree": 3, "disagree": 0}, "on_each_pair's_order": {"agree": 2, "disagree": 0, "too_close_to_tell": 1}}, "HSE06 against r²SCAN": {"on_each_member's_sign": {"agree": 3, "disagree": 0}, "on_each_pair's_order": {"agree": 2, "disagree": 0, "too_close_to_tell": 1}, "mean_difference": -0.0367, "mean_absolute_difference_as_percent_of_the_mean_size": 4.5, "mean_absolute_difference_in_changes_between_members_as_percent_of_their_mean_size": 3.6}, "PBEsol against r²SCAN": {"on_each_member's_sign": {"agree": 3, "disagree": 0}, "on_each_pair's_order": {"agree": 2, "disagree": 0, "too_close_to_tell": 1}, "mean_difference": -0.0967, "mean_absolute_difference_as_percent_of_the_mean_size": 11.7, "mean_absolute_difference_in_changes_between_members_as_percent_of_their_mean_size": 3.6}}}, {"quantity": "shift from the substrate's own line, of a surface atom that the species has changed, in eV", "methods_and_checks": ["Plane-wave PAW DFT in VASP 6.6.1, as the difference of total energies with and without a core hole, corrected on a surface for the hole's periodic images. Each functional takes the same structure, which r²SCAN+rVV10 in our DFT code relaxed, mostly from a learned potential's proposal. Each element's binding energies are tied to one measured line, so the functionals' agreement on their size shows little, and it's their changes between members that test them. The runs have a frozen core, and on our test molecules r²SCAN's 2p shifts of Al, Si, P and S were on average 6 to 7% larger than all-electron PySCF's, by up to 0.6 eV, and some metals' were off by as large a share or more. A small shift whose initial- and final-state parts nearly cancel can be off by a larger one. A member with unlike atoms of an element gives the sort that its note names. Unless the quantity names an element, that atom can be of another element from one member to the next, as the one that binds comes first. Outside metals each face has its own zero, its vacuum level, so a change of binding energy between faces includes that of their potentials, and spectra wouldn't show it as it stands. Members can differ in their site and coverage, and their own records have the known errors."], "members": [{"member": "bare Si(100), with buckled dimers (p(2×2))", "note": "2p3/2 of surface Si bonded to 3 Si, and to C of the species; its sort is unchecked against measurements", "r²SCAN": 0.11, "HSE06": 0.11, "PBEsol": 0.1}, {"member": "bare Si₀.₅Ge₀.₅(100), with buckled dimers (p(2×2))", "note": "3d5/2 of surface Ge bonded to 3 Si, and to Ga of the species; its sort is unchecked against measurements", "r²SCAN": -0.1, "HSE06": -0.07, "PBEsol": -0.08}, {"member": "bare Ge(100), with buckled dimers (p(2×2))", "note": "3d5/2 of surface Ge bonded to 3 Ge, and to C of the species; its sort is unchecked against measurements", "r²SCAN": -0.04, "HSE06": -0.02, "PBEsol": -0.04}], "agreement": {"margin": 0.1, "all methods": {"on_each_member's_sign": {"agree": 0, "disagree": 0, "too_close_to_tell": 3}, "on_each_pair's_order": {"agree": 2, "disagree": 0, "too_close_to_tell": 1}}, "HSE06 against r²SCAN": {"on_each_member's_sign": {"agree": 1, "disagree": 0, "too_close_to_tell": 2}, "on_each_pair's_order": {"agree": 2, "disagree": 0, "too_close_to_tell": 1}, "mean_difference": 0.0167, "mean_absolute_difference_as_percent_of_the_mean_size": null, "mean_absolute_difference_in_changes_between_members_as_percent_of_their_mean_size": 14.3}, "PBEsol against r²SCAN": {"on_each_member's_sign": {"agree": 0, "disagree": 0, "too_close_to_tell": 3}, "on_each_pair's_order": {"agree": 2, "disagree": 0, "too_close_to_tell": 1}, "mean_difference": 0.00333, "mean_absolute_difference_as_percent_of_the_mean_size": null, "mean_absolute_difference_in_changes_between_members_as_percent_of_their_mean_size": 14.3}}}]}